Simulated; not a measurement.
{"formula": "Pd5Pt2Au5", "space_group": "C2/m", "property": "orbital make-up of the electronic states", "method": {"name": "r²SCAN, with Löwdin's projections of the states", "program": "our DFT code", "known_error": "In our tests on 61 crystals, our DFT code and VASP agreed within 0.05 eV on a centre and 1 point on a share nine times in ten, but another choice of orbitals often changes a share by 10 to 60% of itself, and typically moves a centre by 0.1 eV, or by 0.3 for an early metal's d and 0.7 for a metal's p."}, "notes": ["Our DFT code projects the states on free atoms' orbitals, made orthogonal by Löwdin's method, and our own script averages over energy, so counts and shares are approximate.", "A shell's centre is the mean energy of the middle 80% of its filled states, over all its element's atoms, and its marks are the means around their 10% and 90% points. Its count includes its share of the bonds, so a formally empty shell has one too.", "Energies are from the Fermi level, and states are counted down to −12 eV. A shell may have gaps between its marks, so its centre is a mean and needn't be a level. Weight in a distant band can pull a mark far out, and the centre too.", "Densities of states are of both spins, and are converged to about 5%, except beside narrow peaks and in dips. Those at the Fermi level are averaged over about 0.1 eV, so beside a steep edge they take in its tail.", "The rest of the states lies in shells that aren't named, such as most elements' outer s, or in no orbital, as between the atoms. Most metals' empty p shells aren't projected on, so their neighbours' counts and shares take in part of that weight.", "These states are calculated without spin–orbit coupling, which would split Au 5d and Pt 5d."], "values": {"filled_shells": {"Pd 4d": {"electrons_per_atom": 9.4, "centre_eV": -2.15, "lower_mark_eV": -4.8, "upper_mark_eV": -0.4}, "Pt 5d": {"electrons_per_atom": 9.1, "centre_eV": -2.56, "lower_mark_eV": -5.3, "upper_mark_eV": -0.4}, "Au 5d": {"electrons_per_atom": 9.7, "centre_eV": -4.01, "lower_mark_eV": -5.7, "upper_mark_eV": -1.3}}, "states_at_the_fermi_level_per_eV_per_atom": 0.76, "mean_states_per_eV_per_atom_in_ranges_from_the_fermi_level": {"−1.5 to 0 eV": 1.66, "−0.3 to 0 eV": 1.44, "0 to 0.3 eV": 0.5, "0 to 1.5 eV": 0.33}, "shares_at_the_fermi_level_percent": {"Pd 4d": 51, "Pt 5d": 27, "Au 5d": 13, "the rest": 10}, "states_at_the_fermi_level_per_eV_per_atom_of_its_element": {"Pd 4d": 0.93, "Pt 5d": 1.22, "Au 5d": 0.23}}, "structure": {"cell": {"a": 12.001, "b": 3.942, "c": 9.064, "beta": 116.35}, "sites": [["Pd", "2a", 0, 0, 0], ["Pd", "4i", 0.0845, 0, 0.7525], ["Pd", "4i", 0.1667, 0, 0.499], ["Pt", "4i", 0.3314, 0, 0.001], ["Au", "2d", 0, 0.5, 0.5], ["Au", "4i", 0.2505, 0, 0.2507], ["Au", "4i", 0.4184, 0, 0.7518]], "relaxed_in": "r²SCAN", "starting_structure": "a calculated one from the Alexandria database"}, "ground_state": {"method": "r²SCAN", "program": "our DFT code", "energy_above_hull_meV_per_atom": 41, "magnetic_order": "none"}, "notes_on_the_results": {"notes": ["Within 1.5 eV of the Fermi level the density of states, per eV and atom and averaged over about 0.1 eV, is highest (2.10) at −0.55 eV. Within 1.5 eV of the Fermi level it is lowest (0.25) at the upper end of that range."]}, "run_times": {"this_property": ["Our DFT code, r²SCAN single point with density of states (12 atoms, 10×10×10 k-mesh, 18×18×18 k-mesh for the density of states): 4.3 min on 16 vCPUs (Intel Xeon)."]}}